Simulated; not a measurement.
{"formula": "CuMnSe4", "space_group": "P2_1/c", "property": "Bader charges", "method": {"name": "r²SCAN, with Bader's analysis of the density", "program": "our DFT code", "known_error": "In our tests on over 100 crystals, our DFT code's and VASP's mean charges of an element differed by 0.01 e in the median, and by about 0.3 e at most, in perchlorates, where our DFT code's match a calculation with all the electrons."}, "notes": ["Sites are numbered by element in the order of the structure's list, and are given only where an element's atoms differ by 0.05 e or more.", "A Bader charge is not an oxidation state: in a salt it's usually smaller, and in an alloy it also counts how the atoms share the space.", "Our own script averages the atoms' charges, and gives any maximum of the density on a bond between two like atoms of a non-metal or metalloid to those atoms.", "Electrons between the atoms, as in an electride, count as an atom's unless the density has a maximum there.", "The remaining notes are on the crystal's structure and ground state.", "Without a U, r²SCAN can turn an insulating sulfide or selenide with moments into a metal, as r²SCAN did GaV₄S₈ in our tests, though most such metals had no gap in HSE06 either.", "r²SCAN can give a metal moments that are too large, or that the real one lacks, and can choose the wrong order."], "structure": {"cell": {"a": 6.244, "b": 6.253, "c": 6.265, "beta": 90.35}, "sites": [["Cu", "2a", 0, 0, 0], ["Mn", "2d", 0.5, 0, 0.5], ["Se", "4e", 0.1034, 0.1119, 0.3891], ["Se", "4e", 0.3838, 0.606, 0.3943]], "relaxed_in": "r²SCAN", "starting_structure": "a calculated one from the Materials Project"}, "values": {"mean_charges_e": {"Cu": 0.55, "Mn": 1.15, "Se": -0.42}, "charges_of_unlike_sites_e": {"Se1": -0.39, "Se2": -0.46}, "mean_basin_volumes_Å3": {"Cu": 12.5, "Mn": 12.2, "Se": 24.4}}, "ground_state": {"method": "r²SCAN", "program": "our DFT code", "energy_above_hull_meV_per_atom": 38, "magnetic_order": "ferromagnetic"}, "run_times": {"this_property": ["Our DFT code, r²SCAN single point with Bader charges (12 atoms, 360 k-points, spin-polarised): 48 s on 16 vCPUs (AMD EPYC)."]}}